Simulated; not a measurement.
{"material": "PdGa on Ge(001)", "family": "metallic compounds on silicon and germanium", "design": {"semiconductor": "Ge", "face": "(001)", "contact": "PdGa"}, "name": "PdGa on Ge(001)", "semiconductor": "Ge", "semiconductor_face": "(001)", "contact": "PdGa", "contact_structure": "relaxed from COD 8103055", "contact_space_group": "P2_13", "spin": "none, so any magnetic order is left out", "terminating_element": null, "segregated_element": null, "method": "Periodic cells of alternating semiconductor and contact, each with two interfaces and its own orientation of the contact, which takes the strain. The learned potential PET-MAD chose each cell's endings and arrangement. Our DFT code then relaxed all but the semiconductor's middle in r²SCAN (PAW, 480 eV). A barrier joins r²SCAN's Fermi level to the bulk's HSE06 band edges through the electrostatic potential in that middle, with spin–orbit coupling in the valence edge. It and the interface energy are means of the cell's two interfaces. The interface energy is against the bulk semiconductor and the strained contact, whose strain energy is the learned potential's, at the chemical potentials given, which are in the middle of any range that is left free, and against the pure element for any added atoms. That with no reservoir has each cell at the potentials that favour it least, of those that the two crystals allow. A relaxation has settled once its forces are under 0.12 eV/Å and the next step promises under 0.03 eV, or once they are under 0.35 eV/Å and two steps have gained under 0.03 eV.", "check_against_measurements": {"summary": "This method failed its comparison with measurements on such contacts. Against published barriers of 12 compound contacts on Si and Ge, half of them sputtered nitrides and most with one reading, it was 0.30 eV off (root mean square). The difference between two contacts was 0.36 eV off, which is worse than the 0.26 eV of predicting none, and had the right sign in only 7 of 18 pairs that differ by 0.2 eV or more. Three of the nitrides, including the worst miss, had an amorphous layer at the interface, which the calculation lacks, but it fails without them too. SiGe and interface energies are unchecked. So these values are this method's, and aren't known to be a real contact's.", "properties": {}}, "known_limit": "In the comparison with measurements, six of the seven contacts on Ge whose electron barriers were calculated under 0.35 eV measure 0.49 to 0.60 eV. So a low calculated electron barrier on Ge, or a high one for holes, is probably not a real contact's.", "notes": ["with one cell, the barrier is that of the arrangement found, and another search could give a different one", "every interface is clean and at 0 K; the search lets the outer 3 to 4 Å of each crystal mix, which for a reactive metal can take up most or all of the contact, as that may be only 11 Å thick", "the search is short and can miss the lowest arrangement, and the barriers have no image lowering or band bending", "the k-mesh is shifted to leave out the zone's centre, so states at a band's very edge aren't sampled; a negative barrier means that the Fermi level lies in the band, and its size is rough", "VASP supplied the band edges' small steps from the k-mesh to the true extrema, and the spin–orbit shift"], "caution": "Some of these results are doubtful; see the notes after them.", "electron_barrier_eV": 0.64, "hole_barrier_eV": 0.02, "hse06_band_gap_eV": 0.65, "interface_energy_J_per_m2": 0.86, "interface_energy_with_no_reservoir_J_per_m2": 1.24, "values_are": "means over the cells", "cells_without_a_result": 0, "barrier_standard_error_eV": 0.14, "barrier_standard_error_is": "from the 0.14 eV by which such a contact's cells usually scatter", "chemical_potentials_against_the_elements_eV": {"Ge": 0.0, "Pd": -0.66, "Ga": -0.66}, "cells": [{"contact_face": "(110)", "contact_strains_percent": [0.2, -5.5], "area_angstrom2": 96.6, "formula": "Ga42Ge104Pd49", "electron_barrier_eV": 0.64, "hole_barrier_eV": 0.02, "interface_energy_J_per_m2": 0.86, "k_mesh": [4, 2, 1], "largest_force_eV_per_angstrom": 0.044, "relaxation_settled": true, "thickest_mixed_layer_angstrom": 0.6, "contact_atoms": 91, "contact_atoms_over_3.6_angstrom_from_the_semiconductors": 59, "structure_from_the_learned_potential": {"lattice_angstrom": [[8.027, 0.0, 0.0], [0.0, 12.04, 0.0], [-2.707, -5.773, 38.444]], "species": ["Ga", "Ga", "Ga", "Ga", "Ga", "Ga", "Pd", "Pd", "Pd", "Ga", "Ga", "Ga", "Pd", "Pd", "Pd", "Pd", "Pd", "Pd", "Ga", "Ga", "Pd", "Pd", "Pd", "Ga", "Ge", "Pd", "Ge", "Ge", "Ge", "Ge", "Ge", "Ge", "Ge", "Ge", "Ge", "Ge", "Ge", "Ge", "Ge", "Ge", "Ge", "Ge", "Ge", "Ge", "Ge", "Ge", "Ge", "Ge", "Ge", "Ge", "Ge", "Ge", "Ge", "Ge", "Ge", "Ge", "Ge", "Ge", "Ge", "Ge", "Ge", "Ge", "Ge", "Ge", "Ge", "Ge", "Ge", "Ge", "Ge", "Ge", "Ge", "Ge", "Ge", "Ge", "Ge", "Ge", "Ge", "Ge", "Ge", "Ge", "Ge", "Ge", "Ge", "Ge", "Ge", "Ge", "Ge", "Ge", "Ge", "Ge", "Ge", "Ge", "Ge", "Ge", "Ge", "Ge", "Ge", "Ge", "Ge", "Ge", "Ge", "Ge", "Ge", "Ge", "Ge", "Ge", "Ge", "Ge", "Ge", "Ge", "Ge", "Ge", "Ge", "Ge", "Ge", "Ge", "Ge", "Ge", "Ge", "Ge", "Ge", "Ge", "Ge", "Ge", "Ge", "Ge", "Ge", "Ge", "Ge", "Ga", "Pd", "Ga", "Pd", "Pd", "Ga", "Pd", "Pd", "Pd", "Pd", "Pd", "Pd", "Ga", "Pd", "Pd", "Pd", "Ga", "Ga", "Ga", "Ga", "Ga", "Ga", "Ga", "Ga", "Ga", "Ga", "Ga", "Pd", "Pd", "Pd", "Pd", "Pd", "Pd", "Pd", "Pd", "Pd", "Pd", "Pd", "Pd", "Ga", "Ga", "Ga", "Ga", "Ga", "Ga", "Ga", "Ga", "Ga", "Ga", "Ga", "Ga", "Pd", "Pd", "Pd", "Pd", "Pd", "Pd", "Pd", "Pd", "Pd", "Pd", "Pd", "Pd", "Ga", "Ga", "Ga"], "cartesian_positions_angstrom": [[7.712, 9.141, -14.545], [4.994, 1.136, -14.519], [2.383, 5.178, -14.499], [7.714, 6.082, -14.149], [4.939, 10.026, -14.128], [2.329, 2.041, -14.124], [0.402, 3.729, -13.529], [3.07, 11.763, -13.478], [5.804, 7.708, -13.446], [5.921, 3.712, -13.333], [3.345, 7.768, -13.172], [0.618, 11.718, -13.149], [1.526, 9.358, -12.554], [4.251, 5.39, -12.564], [6.831, 1.322, -12.62], [6.803, 10.193, -12.429], [1.556, 6.292, -12.277], [4.179, 2.258, -12.199], [4.943, 11.939, -11.799], [2.34, 3.984, -11.804], [6.942, 5.519, -11.762], [1.434, 1.663, -11.712], [4.173, 9.663, -11.581], [7.675, 7.91, -11.677], [7.626, 3.195, -11.055], [0.308, 11.375, -10.494], [2.234, 9.874, -10.148], [2.697, 6.07, -10.001], [6.097, 10.005, -9.997], [5.297, 5.97, -10.01], [5.471, 2.044, -9.883], [2.854, 2.034, -9.746], [2.051, 11.98, -8.67], [5.978, 7.955, -8.621], [6.018, 12.042, -8.568], [5.88, 4.088, -8.484], [2.158, 4.094, -8.532], [2.07, 8.009, -8.558], [0.011, 4.032, -7.232], [8.025, 7.973, -7.195], [0.044, 0.044, -7.18], [4.009, 11.974, -7.11], [4.034, 8.062, -7.09], [4.002, 4.034, -6.933], [4.001, 1.956, -5.659], [4.016, 6.074, -5.631], [4.015, 10.025, -5.646], [0.008, 2.041, -5.724], [0.003, 5.999, -5.715], [0.002, 10.029, -5.748], [6.02, 10.033, -4.257], [6.02, 2.007, -4.257], [6.02, 6.02, -4.257], [2.007, 10.033, -4.257], [2.007, 2.007, -4.257], [2.007, 6.02, -4.257], [6.02, 12.04, -2.838], [6.02, 4.013, -2.838], [6.02, 8.027, -2.838], [2.007, 12.04, -2.838], [2.007, 4.013, -2.838], [2.007, 8.027, -2.838], [0.0, 8.027, -1.419], [0.0, 0.0, -1.419], [0.0, 4.013, -1.419], [4.013, 8.027, -1.419], [4.013, 0.0, -1.419], [4.013, 4.013, -1.419], [0.0, 10.033, 0.0], [0.0, 2.007, 0.0], [0.0, 6.02, 0.0], [4.013, 10.033, 0.0], [4.013, 2.007, 0.0], [4.013, 6.02, 0.0], [2.007, 6.02, 1.419], [2.007, 10.033, 1.419], [2.007, 2.007, 1.419], [6.02, 6.02, 1.419], [6.02, 10.033, 1.419], [6.02, 2.007, 1.419], [2.007, 8.027, 2.838], [2.007, 12.04, 2.838], [2.007, 4.013, 2.838], [6.02, 8.027, 2.838], [6.02, 12.04, 2.838], [6.02, 4.013, 2.838], [4.013, 4.013, 4.257], [4.013, 8.027, 4.257], [4.013, 0.0, 4.257], [8.027, 4.013, 4.257], [8.027, 8.027, 4.257], [8.027, 0.0, 4.257], [4.015, 6.017, 5.684], [4.01, 10.036, 5.687], [4.021, 2.005, 5.683], [8.013, 6.018, 5.693], [8.024, 10.033, 5.68], [8.018, 2.007, 5.671], [1.996, 2.001, 7.077], [2.006, 6.012, 7.101], [1.998, 10.034, 7.109], [6.022, 10.04, 7.11], [6.028, 2.002, 7.118], [6.006, 6.007, 7.138], [1.979, 3.991, 8.509], [1.971, 0.016, 8.52], [2.035, 8.017, 8.526], [6.026, 8.039, 8.545], [6.025, -0.0, 8.555], [5.993, 3.988, 8.577], [3.976, 0.028, 9.926], [0.032, 8.017, 9.946], [3.944, 3.928, 9.974], [0.008, 3.998, 9.983], [4.026, 8.063, 9.987], [0.001, 0.01, 10.007], [4.104, 5.972, 11.319], [0.117, 6.018, 11.39], [0.187, 10.005, 11.4], [3.978, 10.127, 11.406], [7.935, 2.022, 11.472], [3.845, 1.932, 11.468], [6.12, 10.099, 12.649], [6.131, 5.746, 12.787], [2.165, 6.13, 12.824], [5.858, 2.116, 12.887], [1.83, 1.77, 13.002], [2.11, 10.142, 13.098], [5.334, 7.949, 13.632], [3.187, 4.053, 14.207], [0.794, 11.91, 14.29], [6.091, 12.013, 14.277], [2.956, 8.086, 14.319], [5.639, 3.998, 14.385], [0.539, 7.991, 14.519], [4.234, 1.577, 15.101], [6.794, 9.606, 15.157], [1.486, 5.638, 15.201], [6.752, 6.549, 15.352], [1.569, 2.54, 15.389], [4.122, 10.601, 15.426], [7.652, 4.192, 15.942], [6.904, 1.767, 15.997], [4.133, 5.798, 16.141], [1.47, 9.809, 16.186], [2.377, 0.228, 16.168], [4.852, 8.264, 16.226], [7.682, 11.466, 16.712], [5.008, 3.379, 16.787], [2.299, 7.421, 16.846], [5.018, 0.29, 17.164], [2.296, 4.287, 17.226], [7.61, 8.304, 17.246], [3.29, 9.995, 17.917], [5.947, 5.943, 17.866], [0.614, 1.988, 17.823], [3.127, 1.96, 17.931], [5.787, 9.992, 17.939], [0.391, 5.944, 17.882], [1.494, 11.622, 18.64], [4.166, 7.57, 18.692], [6.85, 3.559, 18.648], [1.475, 8.556, 19.008], [4.163, 4.529, 19.004], [6.853, 0.531, 18.953], [4.18, 11.815, 19.638], [6.833, 7.79, 19.669], [1.486, 3.781, 19.66], [7.654, 10.253, 19.754], [2.275, 6.218, 19.738], [4.991, 2.21, 19.745], [2.306, 1.371, 20.335], [4.978, 9.399, 20.354], [7.642, 5.379, 20.329], [2.304, 10.337, 20.777], [4.958, 6.295, 20.813], [7.651, 2.289, 20.785], [0.595, 7.966, 21.472], [3.287, 3.968, 21.481], [5.971, 11.986, 21.458], [0.437, 11.99, 21.5], [3.091, 7.97, 21.495], [5.786, 3.95, 21.499], [6.849, 9.607, 22.219], [1.488, 5.58, 22.206], [4.184, 1.563, 22.19], [6.827, 6.522, 22.527], [1.489, 2.514, 22.514], [4.149, 10.551, 22.521], [1.496, 9.798, 23.236], [4.172, 5.782, 23.294], [6.885, 1.776, 23.29], [4.97, 8.199, 23.306], [7.636, 4.207, 23.347], [2.298, 0.209, 23.348]]}, "structure_relaxed_in_r2scan": {"lattice_angstrom": [[8.027, 0.0, 0.0], [0.0, 12.04, 0.0], [-2.672, -5.771, 38.46]], "species": ["Ga", "Ga", "Ga", "Ga", "Ga", "Ga", "Pd", "Pd", "Pd", "Ga", "Ga", "Ga", "Pd", "Pd", "Pd", "Pd", "Pd", "Pd", "Ga", "Ga", "Pd", "Pd", "Pd", "Ga", "Ge", "Pd", "Ge", "Ge", "Ge", "Ge", "Ge", "Ge", "Ge", "Ge", "Ge", "Ge", "Ge", "Ge", "Ge", "Ge", "Ge", "Ge", "Ge", "Ge", "Ge", "Ge", "Ge", "Ge", "Ge", "Ge", "Ge", "Ge", "Ge", "Ge", "Ge", "Ge", "Ge", "Ge", "Ge", "Ge", "Ge", "Ge", "Ge", "Ge", "Ge", "Ge", "Ge", "Ge", "Ge", "Ge", "Ge", "Ge", "Ge", "Ge", "Ge", "Ge", "Ge", "Ge", "Ge", "Ge", "Ge", "Ge", "Ge", "Ge", "Ge", "Ge", "Ge", "Ge", "Ge", "Ge", "Ge", "Ge", "Ge", "Ge", "Ge", "Ge", "Ge", "Ge", "Ge", "Ge", "Ge", "Ge", "Ge", "Ge", "Ge", "Ge", "Ge", "Ge", "Ge", "Ge", "Ge", "Ge", "Ge", "Ge", "Ge", "Ge", "Ge", "Ge", "Ge", "Ge", "Ge", "Ge", "Ge", "Ge", "Ge", "Ge", "Ge", "Ge", "Ge", "Ga", "Pd", "Ga", "Pd", "Pd", "Ga", "Pd", "Pd", "Pd", "Pd", "Pd", "Pd", "Ga", "Pd", "Pd", "Pd", "Ga", "Ga", "Ga", "Ga", "Ga", "Ga", "Ga", "Ga", "Ga", "Ga", "Ga", "Pd", "Pd", "Pd", "Pd", "Pd", "Pd", "Pd", "Pd", "Pd", "Pd", "Pd", "Pd", "Ga", "Ga", "Ga", "Ga", "Ga", "Ga", "Ga", "Ga", "Ga", "Ga", "Ga", "Ga", "Pd", "Pd", "Pd", "Pd", "Pd", "Pd", "Pd", "Pd", "Pd", "Pd", "Pd", "Pd", "Ga", "Ga", "Ga"], "cartesian_positions_angstrom": [[7.683, 9.162, -14.555], [4.96, 1.156, -14.525], [2.337, 5.191, -14.51], [7.708, 6.089, -14.153], [4.918, 10.031, -14.14], [2.3, 2.056, -14.117], [0.369, 3.745, -13.528], [3.054, 11.782, -13.483], [5.768, 7.724, -13.446], [5.896, 3.711, -13.355], [3.305, 7.758, -13.238], [0.602, 11.721, -13.2], [1.54, 9.361, -12.545], [4.229, 5.384, -12.576], [6.831, 1.305, -12.575], [6.795, 10.19, -12.421], [1.555, 6.268, -12.244], [4.191, 2.223, -12.186], [4.931, 11.914, -11.82], [2.337, 3.952, -11.807], [6.926, 5.519, -11.784], [1.445, 1.627, -11.719], [4.187, 9.634, -11.598], [7.694, 7.905, -11.739], [7.644, 3.192, -11.069], [0.314, 11.383, -10.504], [2.249, 9.903, -10.146], [2.73, 6.047, -9.974], [6.088, 10.027, -9.972], [5.308, 5.979, -9.998], [5.454, 2.043, -9.875], [2.854, 2.071, -9.725], [2.021, 12.003, -8.654], [5.976, 7.953, -8.598], [6.027, 12.055, -8.54], [5.889, 4.105, -8.468], [2.187, 4.109, -8.485], [2.066, 8.016, -8.57], [0.022, 4.023, -7.218], [8.028, 7.969, -7.188], [0.037, 0.051, -7.138], [4.005, 11.98, -7.114], [4.02, 8.065, -7.089], [4.022, 4.024, -6.906], [3.998, 1.951, -5.654], [4.026, 6.077, -5.632], [4.011, 10.029, -5.649], [0.01, 2.049, -5.707], [0.006, 6.0, -5.713], [0.005, 10.019, -5.746], [6.02, 10.033, -4.257], [6.02, 2.007, -4.257], [6.02, 6.02, -4.257], [2.007, 10.033, -4.257], [2.007, 2.007, -4.257], [2.007, 6.02, -4.257], [6.02, 12.04, -2.838], [6.02, 4.013, -2.838], [6.02, 8.027, -2.838], [2.007, 12.04, -2.838], [2.007, 4.013, -2.838], [2.007, 8.027, -2.838], [0.0, 8.027, -1.419], [0.0, 0.0, -1.419], [0.0, 4.013, -1.419], [4.013, 8.027, -1.419], [4.013, 0.0, -1.419], [4.013, 4.013, -1.419], [0.0, 10.033, 0.0], [0.0, 2.007, 0.0], [0.0, 6.02, 0.0], [4.013, 10.033, 0.0], [4.013, 2.007, 0.0], [4.013, 6.02, 0.0], [2.007, 6.02, 1.419], [2.007, 10.033, 1.419], [2.007, 2.007, 1.419], [6.02, 6.02, 1.419], [6.02, 10.033, 1.419], [6.02, 2.007, 1.419], [2.007, 8.027, 2.838], [2.007, 12.04, 2.838], [2.007, 4.013, 2.838], [6.02, 8.027, 2.838], [6.02, 12.04, 2.838], [6.02, 4.013, 2.838], [4.013, 4.013, 4.257], [4.013, 8.027, 4.257], [4.013, 0.0, 4.257], [8.027, 4.013, 4.257], [8.027, 8.027, 4.257], [8.027, 0.0, 4.257], [4.014, 6.016, 5.68], [4.011, 10.037, 5.685], [4.027, 2.004, 5.68], [8.013, 6.019, 5.691], [8.026, 10.032, 5.679], [8.02, 2.006, 5.667], [2.003, 1.995, 7.071], [2.007, 6.01, 7.099], [2.001, 10.03, 7.108], [6.023, 10.039, 7.109], [6.034, 2.0, 7.115], [6.004, 6.007, 7.132], [1.979, 3.982, 8.496], [1.982, 0.013, 8.51], [2.025, 8.014, 8.521], [6.022, 8.037, 8.537], [6.043, -0.003, 8.55], [6.001, 3.989, 8.564], [3.993, 0.015, 9.906], [0.025, 8.014, 9.938], [3.947, 3.918, 9.95], [0.008, 3.997, 9.967], [4.017, 8.048, 9.973], [0.02, 0.016, 10.006], [4.079, 5.959, 11.296], [0.108, 6.014, 11.372], [0.187, 10.006, 11.383], [3.956, 10.104, 11.375], [7.97, 2.025, 11.474], [3.863, 1.921, 11.44], [6.105, 10.095, 12.646], [6.102, 5.704, 12.737], [2.142, 6.17, 12.828], [5.875, 2.141, 12.86], [1.876, 1.718, 13.006], [2.104, 10.101, 13.066], [5.336, 7.916, 13.649], [3.21, 4.034, 14.264], [0.831, 11.878, 14.288], [6.154, 12.018, 14.313], [2.933, 8.08, 14.354], [5.668, 3.998, 14.396], [0.521, 7.977, 14.536], [4.248, 1.573, 15.088], [6.768, 9.608, 15.151], [1.486, 5.605, 15.199], [6.731, 6.536, 15.352], [1.552, 2.528, 15.374], [4.128, 10.634, 15.396], [7.64, 4.219, 16.056], [6.881, 1.815, 16.008], [4.12, 5.833, 16.105], [1.46, 9.831, 16.167], [2.375, 0.24, 16.204], [4.822, 8.29, 16.248], [7.671, 11.485, 16.704], [4.972, 3.417, 16.797], [2.277, 7.42, 16.862], [5.001, 0.316, 17.183], [2.281, 4.318, 17.274], [7.598, 8.331, 17.261], [3.271, 9.961, 17.945], [5.924, 5.936, 17.889], [0.611, 1.987, 17.839], [3.112, 1.982, 17.927], [5.763, 10.016, 17.921], [0.366, 5.968, 17.892], [1.508, 11.602, 18.647], [4.174, 7.555, 18.721], [6.856, 3.556, 18.665], [1.467, 8.536, 19.012], [4.166, 4.51, 19.017], [6.868, 0.513, 18.928], [4.182, 11.848, 19.621], [6.827, 7.832, 19.682], [1.478, 3.814, 19.674], [7.65, 10.264, 19.774], [2.278, 6.224, 19.76], [4.996, 2.214, 19.758], [2.305, 1.376, 20.331], [4.966, 9.417, 20.355], [7.631, 5.401, 20.333], [2.28, 10.35, 20.796], [4.944, 6.307, 20.84], [7.635, 2.287, 20.795], [0.592, 7.965, 21.486], [3.292, 3.956, 21.495], [5.967, 11.97, 21.453], [0.414, 12.002, 21.52], [3.071, 7.987, 21.517], [5.778, 3.963, 21.501], [6.855, 9.589, 22.256], [1.506, 5.572, 22.235], [4.208, 1.546, 22.222], [6.835, 6.515, 22.531], [1.508, 2.5, 22.487], [4.152, 10.554, 22.504], [1.501, 9.837, 23.259], [4.181, 5.816, 23.316], [6.894, 1.819, 23.293], [4.97, 8.219, 23.318], [7.649, 4.218, 23.352], [2.311, 0.223, 23.337]]}}], "notes_on_the_results": {"notes": ["at hole barriers under 0.02 eV the Fermi level is inside r²SCAN's own valence band, whose holes may hold the barrier up", "the search could add or remove atoms at the chemical potentials given, as if from a reservoir, and the interface energy includes what that gained; had the two crystals been their only source, with pure elements left over, the same cells would give 1.24 J/m², or less if those elements reacted in turn"]}, "run_times": ["structure search with the learned potential PET-MAD (195 atoms): 1,165 s on 16 vCPUs (AMD EPYC).", "r²SCAN relaxation in our DFT code (195 atoms): 303 s on 60 vCPUs (Intel Xeon).", "r²SCAN single point in our DFT code (195 atoms): 434 s on 60 vCPUs (AMD EPYC)."]}